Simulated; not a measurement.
{"formula": "V6SnP", "space_group": "Pm-3", "property": "optical response and colour of a metal", "method": {"name": "r²SCAN", "program": "dft", "known_error": "In our tests on 21 metals, its reflectance near 633 nm missed the measured one by 4 percentage points in the median, but by 19 to 28 in copper, TiN and AuAl₂, and in an earlier test by 38 in VN."}, "notes": ["The spectrum is that of independent particles, without local fields or spin–orbit coupling. The free electrons' damping isn't calculated, but taken as 0.1 eV. The transitions between bands are smeared by 0.1 eV, and their lifetimes, which would smooth peaks and dips, are left out.", "A reflectance is a flat surface's at normal incidence, and the colour is that of its mirror reflection in daylight. They and ε are means over polarisations. The film is free-standing and has that mean ε, and the sunlight is AM1.5G. The sphere is far smaller than the wavelength, and a value for a range is a mean over photon energy.", "The lowest plasmon is taken as the first energy at which ε₁ rises through zero with an ε₂ under 2, or under 5 if that zero is sharp. The strongest peak of energy loss can lie far higher. Over 8 eV ε₁ often grazes zero, so the plasmon can be many eV wide, and another zero could have counted. Its energy hasn't been tested against measurement."], "structure": {"cell": {"a": 4.777}, "sites": [["V", "6f", 0.2652, 0, 0.5], ["Sn", "1a", 0, 0, 0], ["P", "1b", 0.5, 0.5, 0.5]], "relaxed_in": "r²SCAN", "starting_structure": "a guess, made by putting other elements into a known structure and scaling its cell"}, "values": {"unscreened_plasma_energy_of_free_electrons_eV": 3.17, "lowest_plasmon_eV": 20.16, "interband_onset_eV": null, "reflectance_percent": {"450 nm": 56, "550 nm": 58, "633 nm": 63, "650 nm": 63}, "permittivity_at_633_nm": {"ε1": -2.9, "ε2": 34}, "interband_ε2": {"0.5 eV": 68, "0.75 eV": 55, "1 eV": 51, "1.25 eV": 47, "1.5 eV": 32, "2 eV": 32, "3 eV": 22, "5 eV": 9.0}, "plasmonic_quality_−ε1/ε2_at_633_nm": 0.08, "colour_CIELAB": {"L*": 81, "a*": 2, "b*": 3, "C*": 4}, "sunlight_absorbed_by_an_opaque_piece_percent": 38, "daylight_through_a_10_nm_film_percent": 17, "absorption_of_a_small_sphere_in_water_um2_per_um3": {"400 to 700 nm": 11, "700 to 1350 nm": 3.6}, "mean_interband_ε2_from_800_to_2500_nm": 49}, "ground_state": {"method": "r²SCAN", "program": "dft", "energy_above_hull_meV_per_atom": 82, "magnetic_order": "none"}, "notes_on_the_results": {"notes": ["The mean ε₁ first rises through zero at 0.57 eV, but with an ε₂ of 69 that is too damped to count as a plasmon. The lowest zero that is sharp, or has little loss, is the plasmon at 20.16 eV.", "Up to 8 eV, the mean ε₂ of the transitions between bands has local peaks of 8.3 at 6.0 eV and 8.1 at 7.5 eV. It is already over 1 at 0.3 eV, the lowest energy that is looked at, so no onset is given. A clear window, in which it stays under 1 just above the plasmon, is looked for only where the plasmon lies under 5 eV.", "The absorption of a small sphere of it in water has no strong, clear peak between 0.5 and 5 eV, but rises to 57 μm² per μm³ by 5 eV. The sphere's plasmon needs ε₁ near −3.5 and a small ε₂."]}, "run_times": {"this_property": ["r²SCAN single point with independent-particle optics (8 atoms, 9×9×9 k-mesh, 114 bands, k·p interpolation between the k-points): 44 s on 4 vCPUs (AMD EPYC)."]}}